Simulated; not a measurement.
{"formula": "V2AuSn", "space_group": "I4/mmm", "property": "relaxed structure and formation energy", "method": {"name": "r²SCAN", "program": "our DFT code", "known_error": "On magnetic metals in our tests, it missed measured formation enthalpies by 0.08 eV per atom and volumes by 2% on average. Its competing phases and elements may have used any of our builds. Put on one zero, their energies agreed within 0.13 meV per atom in nine of ten, but about one magnetic run in fifty ended in another state."}, "notes": ["A learned potential took the relaxation's first steps, and DFT finished it. No distortion of lower symmetry was looked for, except any that an order of spins or orbitals brings, so the crystal may be unstable against one.", "The values with spin–orbit coupling rest on a further run, with no atom moved and the spins started along c. All the others leave it out. In our tests on six compounds, our DFT code and VASP differed by 0.01 eV per atom on average in the coupling's effect on the formation energy.", "The hull is built from a list of measured and predicted phases of these elements, in the same method. Most of those were relaxed by a learned potential and then loosely by DFT, which in a few left the potential's cell as it was.", "In our tests the cohesive energies of 22 transition metals missed by 0.4 eV per atom on average, and a compound carries its elements' errors in proportion.", "The states at the Fermi level are averaged over about 0.1 eV.", "The formation energy is relative to bcc V, fcc Au and grey Sn.", "Our list of phases has no other structure of this formula, so none was compared.", "r²SCAN puts grey tin, the reference for Sn, about 0.1 eV per atom too far below white tin, the metal (against the real difference in Mehl et al., arXiv:2010.07168). So a metal's formation energy can be about 0.1 eV too high for each Sn atom, as our fit to measured intermetallics also finds, with a wide scatter. That changes its energy above the hull only where elemental Sn is a competing phase.", "r²SCAN can give a metal moments that are too large, or that the real one lacks, and can choose the wrong order.", "r²SCAN's large moments on V made several metals' volumes over 5% too large in our tests."], "structure": {"cell": {"a": 4.013, "c": 8.379}, "sites": [["V", "4d", 0, 0.5, 0.25], ["Au", "2a", 0, 0, 0], ["Sn", "2b", 0, 0, 0.5]], "relaxed_in": "r²SCAN", "before_relaxation": {"source": "a calculated one from the Alexandria database", "space_group": "I4/mmm", "cell": {"a": 3.996, "c": 8.431}, "sites": [["V", "4d", 0, 0.5, 0.25], ["Au", "2a", 0, 0, 0], ["Sn", "2b", 0, 0, 0.5]]}}, "values": {"formation_energy_eV_per_atom": -0.184, "energy_above_hull_meV_per_atom": 0, "cohesive_energy_eV_per_atom": 4.19, "band_gap_eV": 0.0, "states_at_fermi_level_per_eV_per_atom": 0.43, "unenhanced_sommerfeld_coefficient_mJ_per_K2_per_mol_of_atoms": 1.0, "density_g_per_cm3": 10.27, "volume_Å3_per_atom": 16.87, "magnetic_order": "antiferromagnetic", "kind_of_order_is_decided_in_this_method": true, "net_moment_μB_per_formula_unit": 0.0, "formation_energy_with_spin_orbit_eV_per_atom": -0.2, "band_gap_with_spin_orbit_eV": 0.0, "states_at_fermi_level_with_spin_orbit_per_eV_per_atom": 0.43, "dimensions_of_bonding": 3, "is_polar": false, "nearest_neighbours_Å": {"Au–Sn": 2.84, "V–V": 2.84}, "neighbours": {"V": "4 V at 2.84 Å, 4 Au at 2.90 Å and 4 Sn at 2.90 Å [cuboctahedron]", "Au": "4 Sn at 2.84 Å and 8 V at 2.90 Å [cuboctahedron]", "Sn": "4 Au at 2.84 Å and 8 V at 2.90 Å [cuboctahedron]"}, "lowest_mixture_of_other_formulas": [{"formula": "V2Sn", "space_group": "I4/mmm", "share_of_atoms": 0.6, "formation_energy_eV_per_atom": -0.17, "structure_is_from": "OQMD"}, {"formula": "VAu2", "space_group": "Immm", "share_of_atoms": 0.3, "formation_energy_eV_per_atom": -0.168, "structure_is_from": "the Materials Project"}, {"formula": "AuSn", "space_group": "P6_3/mmc", "share_of_atoms": 0.1, "formation_energy_eV_per_atom": -0.13, "structure_is_from": "the Materials Project"}], "energy_above_that_mixture_meV_per_atom": -18}, "run_times": {"relaxation_and_ground_state": ["The learned potential PET-OMat, first guess at the structure, which DFT may not use (4 atoms): 8 s on 4 vCPUs (Intel Xeon).", "Our DFT code, r²SCAN single point, 15 runs: from 7 s (4 atoms, 128 k-points, spin-polarised) to 29 s (8 atoms, 300 k-points, spin-polarised, light settings) on 4 vCPUs (Intel Xeon), summing to 3.7 min.", "Our DFT code, r²SCAN single point, 2 runs (8 atoms, 300 k-points, spin-polarised, light settings): 9 to 16 s each on 16 vCPUs.", "Our DFT code, r²SCAN relaxation, 5 runs (4 atoms, 600 k-points, spin-polarised): from 15 s to 30 s (both of those: 6 steps) on 4 vCPUs (Intel Xeon), summing to 1.8 min.", "Our DFT code, r²SCAN relaxation, 2 runs (4 atoms, 5 steps): 8 s (3,456 k-points) and 35 s (3,200 k-points, spin-polarised) on 16 vCPUs.", "Our DFT code, r²SCAN single point with band energies (4 atoms, 3,200 k-points, bands at 278 k-points, spin-polarised): 26 s on 16 vCPUs (Intel Xeon).", "Our DFT code, r²SCAN single point with density of states (4 atoms, 2,025 k-points, spin-polarised): 48 s on 4 vCPUs (Intel Xeon).", "Our DFT code, r²SCAN+SOC single point with density of states (4 atoms, 2,025 k-points): 19 s on 16 vCPUs (AMD EPYC).", "Together these used 56 vCPU-minutes."]}}